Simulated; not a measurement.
{"formula": "Y2Cu2In", "space_group": "P4/mbm", "property": "phonon-limited electrical resistivity", "method": {"name": "Harmonic phonons and their coupling to the electrons by linear response in r²SCAN, without spin–orbit coupling, and then the Boltzmann equation, whose result our own script scales to the converged plasma energy", "program": "dft", "known_error": "In our tests it gave 0.35 to 1.6 times the measured resistivities of 37 compounds, and typically 0.85 times."}, "notes": ["The mesh of phonons stands for a supercell 13 Å wide. The electrons' smearing of 0.4 eV, with which the phonons were calculated, can hide a weak charge-density wave. For the sums over the Fermi surface, the phonons and their coupling were interpolated onto a much denser mesh.", "The resistivity that is given without an axis is the inverse of the conductivity's mean over directions, the mean free path is a mean too, and the plasma energy a root mean square.", "Spin fluctuations are left out, and if they are strong here they would add to the resistivity.", "In our tests on 20 superconductors, λ in r²SCAN was typically 1.5 times the value inferred from experiment."], "caution": "Some of these results are doubtful; see the notes after them.", "values": {"resistivity_300K_microohm_cm": 43, "resistivity_by_axis_300K_microohm_cm": {"a": 56, "c": 30}, "resistivity_rise_300K_percent_per_K": 0.35, "resistivity_77K_microohm_cm": 8.2, "resistivity_of_8nm_wire_along_best_of_three_axes_300K_microohm_cm": 34, "current_weighted_mean_free_path_300K_nm": 3.5, "drude_lifetime_300K_fs": 7.3, "electronic_thermal_conductivity_by_wiedemann_franz_300K_W_per_m_K": 17, "plasma_energy_eV": 4.0, "plasma_energy_by_axis_eV": {"a": 3.3, "c": 5.0}, "root_mean_square_fermi_speed_1e6_m_per_s": 0.39, "states_of_both_spins_at_fermi_level_per_eV_per_atom": 0.85, "electron_phonon_coupling_lambda": 0.55, "transport_electron_phonon_coupling": 0.6, "phonon_energy_below_which_half_of_the_transport_coupling_lies_meV": 12, "phonon_energy_below_which_half_of_the_resistivity_at_77K_lies_meV": 11}, "structure": {"cell": {"a": 7.501, "c": 3.747}, "sites": [["Y", "4g", 0.174, 0.674, 0], ["Cu", "4h", 0.3808, 0.8808, 0.5], ["In", "2b", 0, 0, 0.5]], "relaxed_in": "r²SCAN", "starting_structure": "a calculated one from the Materials Project"}, "ground_state": {"method": "r²SCAN", "program": "dft", "energy_above_hull_meV_per_atom": 0, "magnetic_order": "none"}, "notes_on_the_results": {"notes": ["The density of states is averaged over much less than 0.1 eV, and a mean over that range differs from it.", "In μΩ cm, the resistivity is 1207 times the transport coupling, λ_tr, over the square of the plasma energy in eV, times 0.98 for how fully 300 K excites the phonons, and times 0.95 for the rest: the current favours the states that scatter least, and the bands change within kT of the Fermi level. The rise with temperature and the value at 77 K are by Ziman's formula, which at 77 K lay 10 to 80% above the full Boltzmann equation in our tests.", "The wire is a square one along c, the best of three directions at right angles, whose walls scatter every electron diffusely. Wires in other directions may differ: in our two tests on cubic metals, they gave up to 7% more in NiAl, and about twice as much in ReO₃.", "The mean free path isn't scaled to the converged plasma energy, and its convergence with the mesh for the Fermi surface wasn't checked. With an eighth of the points on the mesh for the Fermi surface, the resistivity comes out within 1%, and the wire's differs by 1%. The full mesh's density of states is within 3% of the converged one. The phonons' own mesh wasn't refined. At q = (0.5, 0, 0) and q = (0.5, 0, 0.5) in the reciprocal axes of the cell that is given, where a distortion would double the primitive cell, the phonons are merely interpolated, so an instability there could be missed."]}, "run_times": {"this_property": ["r²SCAN single point, 2 runs (10 atoms): 12 s (54 k-points) and 20 s (400 k-points) on 4 vCPUs (Intel Xeon).", "r²SCAN relaxation (10 atoms, 180 k-points, 3 steps): 25 s on 4 vCPUs (Intel Xeon).", "r²SCAN DFPT electron–phonon coupling with its ground state, Boltzmann resistivity and Eliashberg equations (10 atoms, 216 k-points, 8-point q-mesh, 4,096-point fine k- and q-mesh): 58 min on 60 vCPUs (Intel Xeon).", "Together these used 58 vCPU-hours."]}}